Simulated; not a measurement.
{"formula": "CsY2InSe4", "space_group": "P-6m2", "property": "effective masses", "method": {"name": "r²SCAN+rVV10 without spin–orbit coupling or phonons, as the bare bands' conductivity masses, averaged over each edge's carriers at 300 K", "program": "The DFT code and BoltzTraP2 26.3.1", "known_error": "In our tests against HSE06 with spin–orbit coupling, r²SCAN's mean masses were 8% off for the electrons of 12 semiconductors and 13% off for the holes of nine, which were mostly too light."}, "notes": ["A carrier's mass is the harmonic mean over directions.", "The distance to the next band is the least at one k-point, among the states within 0.1 eV of the edge.", "Spin–orbit coupling on its heavy atoms can change the masses markedly.", "The remaining notes are on the crystal's structure and ground state.", "The gap in r²SCAN+rVV10 is typically 20 to 30% too narrow, by our tests."], "structure": {"cell": {"a": 4.156, "c": 16.01}, "sites": [["Cs", "1a", 0, 0, 0], ["Y", "2h", "1/3", "2/3", 0.2612], ["In", "1f", "2/3", "1/3", 0.5], ["Se", "2g", 0, 0, 0.3606], ["Se", "2i", "2/3", "1/3", 0.1627]], "relaxed_in": "r²SCAN+rVV10", "starting_structure": "a calculated one from the Open Quantum Materials Database"}, "values": {"electron_mass_mₑ": 0.73, "electron_masses_by_direction_mₑ": {"in the ab plane": 0.49, "along c": 35}, "electron_density_of_states_mass_mₑ": 2.4, "effective_density_of_conduction_states_at_300_K_per_cm3": 9.4e+19, "conduction_bottom_at": "M", "distance_to_the_next_conduction_band_eV": 0.23, "hole_mass_mₑ": 0.75, "hole_masses_by_direction_mₑ": {"in the ab plane": 1.4, "along c": 0.38}, "hole_density_of_states_mass_mₑ": 1.1, "effective_density_of_valence_states_at_300_K_per_cm3": 2.7e+19, "valence_top_at": "A", "distance_to_the_next_valence_band_eV": 0.81}, "ground_state": {"method": "r²SCAN+rVV10", "program": "dft", "energy_above_hull_meV_per_atom": 36, "magnetic_order": "none"}, "run_times": {"this_property": ["r²SCAN+rVV10 single point with band energies (8 atoms, 72 k-points, bands at 28 k-points): 17 s on 4 vCPUs (Intel Xeon).", "r²SCAN+rVV10 single point with band energies, 4 runs (8 atoms, 72 k-points): from 5 s (bands at 108 k-points) to 33 s (bands at 320 k-points) on 16 vCPUs, summing to 78 s.", "BoltzTraP2, band interpolation and Boltzmann transport (8 atoms, 4 bands, 270 irreducible k-points): 4 s on 4 vCPUs (AMD EPYC).", "Together these used 22 vCPU-minutes."]}}